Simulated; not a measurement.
{"formula": "Rh2Al5", "space_group": "P6_3/mmc", "property": "dilute substitutional solute", "of": {"solute": "Ru"}, "method": {"name": "r²SCAN supercell, relaxed in a fixed cell and corrected for its strain", "program": "dft", "known_error": "In pure non-magnetic metals, plain r²SCAN missed 22 measured heats of solution by 0.13 eV on average and up to 0.5, 32 changes of volume by 0.6 Å³ and up to 3.8, with transition metals' the worst, and 18 bindings with a vacancy by 0.07 eV and up to 0.2, and all three heats at saturation were 0.3 to 0.7 eV too high; no compound was checked."}, "notes": ["One atom of Ru took the place of one of Rh or Al in a supercell of 84 atoms that repeats every 11.1 Å, and the atoms were relaxed in the fixed cell. Each of five unlike sites was calculated.", "An element's sites are numbered in the order in which the structure lists them."], "structure": {"cell": {"a": 7.898, "c": 7.838}, "sites": [["Rh", "2c", "1/3", "2/3", 0.25], ["Rh", "6h", 0.8703, 0.7406, 0.25], ["Al", "2a", 0, 0, 0], ["Al", "6h", 0.5282, 0.0564, 0.25], ["Al", "12k", 0.192, 0.384, 0.0596]], "relaxed_in": "r²SCAN", "starting_structure": "a calculated one from the Materials Project"}, "values": {"replaces": "Rh", "site": ["Rh", "6h", 0.8703, 0.7406, 0.25], "heat_of_solution_from_its_element_eV": -2.13, "chemical_potential_of_the_replaced_atom_for_that_heat_from_its_element_eV": -2.72, "heat_of_solution_at_saturation_eV": 0.15, "change_of_volume_Å3_per_solute_atom": 0.5}, "ground_state": {"method": "r²SCAN", "program": "dft", "energy_above_hull_meV_per_atom": 0, "magnetic_order": "none"}, "notes_on_the_results": {"notes": ["Its heat of solution on Rh2 is −2.13 eV, counted from hcp Ru (space group P6_3/mmc), so dissolving it gives off heat. That is for the growth of the host that favours the solute most, with a chemical potential, counted from the element at 0 K, of −2.72 eV for Rh, in equilibrium with solid Rh₂Al₉ from the Materials Project. The heat would be −1.80 eV on Rh1, 1.04 eV on Al1, 1.06 eV on Al3 and 1.46 eV on Al2, in the growth that favours each. So those differences needn't be site preferences. The Ru prefers the site of Rh2 to that of Al1 by 3.45 eV where the host is grown poorest in Rh, and the site of Rh2 to that of Al1 by 2.48 eV where it is poorest in Al. At saturation the heat on Rh2 is 0.15 eV, with chemical potentials, counted from the elements at 0 K, of −2.12 eV for Ru and −2.56 eV for Rh, in equilibrium with solid RuAl₂ from the Materials Project and solid Ru₄Al₁₃. The higher the heat at saturation, the less dissolves.", "With the Ru on Rh2, relaxing moves the nearest atoms: 10 Al by 0.02 Å inwards on average. The Ru stays on the site, and as nearest neighbours has 10 Al at 2.47 to 2.73 Å. By the cell's stress and the host's bulk modulus, each atom of Ru would swell the crystal by 0.5 Å³, or 3% of a mean atom's volume. The Ru has next to no moment.", "On Rh1 the Ru would change the volume by +1.1 Å³, and has 9 Al at 2.44 to 2.63 Å. On Al1 it would change the volume by +3.4 Å³, and has 6 Al at 2.56 Å and 6 Rh at 2.73 Å. On Al3 it would change the volume by −0.2 Å³, and has 4 Rh at 2.61 to 3.01 Å and 10 Al at 2.66 to 3.11 Å. On Al2 it would change the volume by −3.0 Å³, and has 3 Rh at 2.73 to 2.96 Å and 10 Al at 2.73 to 2.90 Å.", "No site between the atoms was calculated. Each cell was relaxed again after the Ru had been pushed 0.3 Å off its place, so that no symmetry could hold it. That gained no more than 0.02 eV. A lower form may still have been missed. Zero-point motion and the entropy of vibrations are left out."]}, "run_times": {"this_property": ["Choice of a supercell: 2 s on 16 vCPUs (AMD EPYC).", "r²SCAN single point, 13 runs: from 38 s (84 atoms, 3×3×3 k-mesh, spin-polarised) to 5.4 min (84 atoms, 175 k-points) on 16 vCPUs (AMD EPYC), summing to 30 min.", "r²SCAN relaxation in a fixed cell, 15 runs (84 atoms, 3×3×3 k-mesh): from 21 s (4 steps) to 2.2 min (7 steps) on 16 vCPUs, summing to 19 min.", "Together these used 13 vCPU-hours.", "Its runs, timed or not, include those on the perfect crystal, but not any shared ones behind its elements' energies and its competing phases."]}}